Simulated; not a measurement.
{"formula": "Ga7BN8", "space_group": "Cm", "property": "thermal expansion", "method": {"name": "the quasi-harmonic approximation to first order (Grüneisen's relation), by finite displacements in r²SCAN", "program": "The DFT code for the forces and stresses, with our own scripts for the phonons and their sums", "known_error": "In our test of r²SCAN on 31 insulators without moments, mostly simple and all bonded in three dimensions, the mean coefficient near 300 K was typically 9% from the measured one, and nine in ten were within 20%, while the seven whose axes were compared, all uniaxial, were typically 1 × 10⁻⁶/K off along an axis and 4 at worst, which a crystal that expands more may exceed."}, "notes": ["The phonons are frozen waves at 2 special wavevectors, in supercells of up to 32 atoms, with the crystal pulled and pushed by up to 0.8%.", "The modes and the stiffness are kept as at 0 K, so above 300 K a real crystal's coefficient usually rises further than these do.", "The full quasi-harmonic approximation, which lets the crystal soften as it swells and here, as a simplification, takes each frequency as a straight line in the strain, tends to overshoot in insulators.", "The listed modes are at the volume of 0 K, and their Grüneisen parameters are for pressure from all sides. A single mode's is less sure than a group's, above all at a low frequency.", "Left out are defects, melting and other changes of phase, and any anharmonicity beyond the modes' shift with strain.", "A mean coefficient is over the directions, and at one temperature unless a range is named. The bulk moduli are Reuss's bound. Those at 0 and 300 K are the static lattice's at those temperatures' volumes, so they have only the softening that comes from swelling. The modes are grouped by frequency, and their Grüneisen parameters are weighted by heat capacity. Those, the thermal pressures and any compliances are at the volume of 0 K with zero-point motion, and the mean coefficient is the thermal pressure over three times the modulus there.", "Wavevectors q are in the reciprocal axes of the conventional cell.", "The remaining notes are on the crystal's structure and ground state.", "The gap in r²SCAN is typically 20 to 30% too narrow, by our tests."], "caution": "Some of these results are doubtful; see the notes after them.", "values": {"mean_linear_expansion_at_300_K_1e-6_per_K": 4.3, "expansion_by_axis_at_300_K_1e-6_per_K": {"a": 3.3, "b": 5.6, "c": 4.0}, "principal_expansions_at_300_K_1e-6_per_K": [3.2, 4.2, 5.6], "mean_linear_expansion_by_temperature_1e-6_per_K": {"100 K": null, "200 K": 2.8, "300 K": 4.3, "400 K": 5.3, "500 K": 5.8, "700 K": 6.4, "1000 K": 6.7, "1300 K": 6.8}, "mean_linear_expansion_from_300_to_1000_K_1e-6_per_K": 6.0, "fully_quasi_harmonic_expansion_at_300_K_1e-6_per_K": 4.4, "mean_gruneisen_parameter_at_300_K": 1.01, "mean_frequency_by_half_of_the_modes_cm-1": {"lower": 244, "upper": 652}, "gruneisen_parameter_by_half_of_the_modes": {"lower": 0.8, "upper": 1.4}, "part_of_mean_expansion_by_half_of_the_modes_1e-6_per_K": {"lower": 2.2, "upper": 2.2}, "thermal_pressure_at_300_K_MPa_per_K": 2.6, "zero_point_swelling_percent_of_volume": 0.77, "volume_at_300_K_Å3_per_atom": 10.69, "density_at_300_K_g_per_cm3": 5.93, "static_bulk_modulus_GPa": 209, "bulk_modulus_at_0_K_GPa": 203, "bulk_modulus_at_300_K_GPa": 202, "heat_capacity_at_constant_pressure_at_300_K_J_per_K_mol_atoms": 17.0, "specific_heat_at_300_K_J_per_g_K": 0.444, "calculated_wavevectors": [{"at": "q = (1/2, 1/2, 0)", "percent_of_zone": 50.0, "modes_as_cm-1_and_gruneisen_parameter": [[121, 0.6], [128, 0.3], [135, 0.1], [138, 0.4], [162, 0.2], [170, 0.54], [172, 0.21], [193, 0.62], [203, 0.71], [206, 0.56], [215, 0.89], [221, 0.51], [225, 0.67], [235, 0.96], [237, 0.85], [240, 1.01], [252, 0.77], [293, 1.05], [301, 1.07], [317, 1.05], [328, 1.02], [446, 2.18], [451, 1.61], [471, 1.65], [481, 2.77], [513, 2.63], [546, 1.46], [562, 1.59], [571, 1.46], [580, 1.67], [607, 1.39], [615, 1.38], [626, 1.37], [635, 1.27], [642, 1.32], [652, 1.31], [655, 1.24], [672, 1.28], [678, 1.33], [692, 1.18], [694, 1.21], [700, 1.27], [716, 1.19], [726, 1.16], [751, 1.14], [759, 1.02], [765, 1.06], [807, 1.09]]}, {"at": "q = (1/2, 1/2, 1/2)", "percent_of_zone": 50.0, "modes_as_cm-1_and_gruneisen_parameter": [[127, 0.0], [130, 0.3], [136, 0.1], [139, 0.2], [160, 0.4], [167, 0.3], [170, 0.58], [194, 0.53], [203, 0.69], [208, 0.79], [212, 1.09], [217, 0.62], [226, 0.96], [230, 0.61], [237, 0.75], [247, 0.78], [250, 1.0], [289, 1.14], [308, 1.02], [318, 1.0], [326, 0.99], [451, 1.88], [456, 1.44], [464, 2.55], [485, 2.01], [527, 2.56], [547, 1.5], [561, 1.76], [571, 1.51], [577, 1.64], [601, 1.43], [609, 1.34], [621, 1.35], [628, 1.37], [648, 1.36], [651, 1.22], [662, 1.25], [673, 1.2], [680, 1.26], [691, 1.25], [697, 1.25], [700, 1.22], [706, 1.26], [729, 1.17], [750, 1.13], [760, 1.02], [775, 1.06], [795, 1.08]]}]}, "structure": {"cell": {"a": 10.127, "b": 6.215, "c": 7.377, "beta": 133.1}, "sites": [["Ga", "2a", 0, 0, 0], ["Ga", "2a", 0.0972, 0, 0.6761], ["Ga", "2a", 0.5184, 0, 0.0025], ["Ga", "4b", 0.2661, 0.2506, 0.5136], ["Ga", "4b", 0.3446, 0.2446, 0.1737], ["B", "2a", 0.5934, 0, 0.6744], ["N", "2a", 0.3287, 0, 0.0038], ["N", "2a", 0.4301, 0, 0.6711], ["N", "2a", 0.792, 0, 0.9683], ["N", "2a", 0.9101, 0, 0.6752], ["N", "4b", 0.0777, 0.2775, 0.5267], ["N", "4b", 0.1548, 0.2452, 0.1754]], "relaxed_in": "r²SCAN", "starting_structure": "an ordered model of a disordered alloy, made by putting other elements into a structure from the Materials Project or the Crystallography Open Database and relaxing it with the learned potential PET-OMat"}, "ground_state": {"method": "r²SCAN", "program": "dft", "energy_above_hull_meV_per_atom": 136, "magnetic_order": "none"}, "notes_on_the_results": {"notes": ["As a check, a set that samples the zone more coarsely (one special wavevector, in a supercell of 32 atoms) gives a mean coefficient of 4.0 × 10⁻⁶/K and a mean Grüneisen parameter of 0.92. In one direction the two sets' coefficients differ by up to 1.1 × 10⁻⁶/K. Both sets were chosen by the learned potentials PET-OMAD and PET-MAD, which give 4.6 and 4.5 × 10⁻⁶/K for the mean coefficient, on structures that the potentials relaxed and DFT didn't.", "At 100 K these wavevectors give a mean coefficient of 0.9 × 10⁻⁶/K, which may be far off and isn't counted as a result, since they stand poorly for the lowest modes.", "In the coarser set of wavevectors, the Grüneisen parameters of the groups of modes differ by up to 0.10, and their mean frequencies by up to 3%.", "No mode at these wavevectors has a negative Grüneisen parameter.", "In so low a symmetry the expansion's principal directions needn't be the cell's axes. That of the lowest coefficient lies at 17° to a, 90° to b and 64° to c, and that of the highest at 90° to a, 0° to b and 90° to c. At the rate that holds at 300 K, β changes by −0.01° for each 1000 K.", "In DFT the crystal has no imaginary mode at the wavevectors that were calculated for these numbers, near the volume that zero-point motion gives it. It is stable throughout the zone in the learned potentials PET-OMAD, PET-MAD and PET-OMat, on structures that the potentials relaxed and DFT didn't.", "A separate calculation of its harmonic spectrum, by frozen waves, found no imaginary mode at its own wavevectors."]}, "run_times": {"this_property": ["The learned potential PET-OMAD, relaxation, and quasi-harmonic phonons in supercells (16-atom unit cell): 1.9 min on 16 vCPUs (AMD EPYC).", "The learned potential PET-MAD, relaxation, and quasi-harmonic phonons in supercells (16-atom unit cell): 87 s on 16 vCPUs (Intel Xeon).", "The learned potential PET-OMat, relaxation, and quasi-harmonic phonons in supercells (16-atom unit cell): 1.9 min on 16 vCPUs (AMD EPYC).", "r²SCAN single point, 84 runs (16 atoms, 135 k-points): 16 to 32 s each on 4 vCPUs (AMD EPYC), summing to 32 min.", "r²SCAN single point, 992 runs (32 atoms, 60 k-points): 13 to 33 s each on 16 vCPUs (AMD EPYC), summing to 5.4 h.", "Together these used 90 vCPU-hours."]}}